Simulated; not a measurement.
{"series": "Ions by the loss of Cl from WOClₙ, in the gas", "what_changes": "the number of Cl ligands, n", "about": "These values are gathered from the members' own records, and the series may have further members that aren't given here. A pair of members is compared in the methods that have both. The methods disagree on it if two put it in opposite orders, each by more than any stated margin, and it's otherwise too close to tell if one is within that margin. Signs are counted likewise. A percentage is null where the mean size is within the margin. Agreement between methods doesn't show that they're right.", "quantities": [{"quantity": "the threshold at 0 K of dissociative attachment, with the electron on what is lost, in eV", "methods_and_checks": ["A threshold is the least energy that an electron has to bring for the parts at rest, with no barrier or resonance calculated, and a negative one means that the step gives out energy. Single points in PySCF, in a triple-zeta basis with diffuse functions (quadruple zeta for CCSD(T)), on ωB97X-D3(BJ) structures, with a shared spin–orbit shift and, unless the value is vertical, zero-point energy. A member may never have been made. Each ion has the lowest form that any start reached. Other isomers weren't searched for, and may lie lower. Thresholds of attachment aren't checked against measurements."], "members": [{"member": "e⁻ + WOCl → WO + Cl⁻", "note": "The methods disagree on the spin of WO: the singlet is lower in r²SCAN-D4, by up to 0.03 eV. The relaxed WO is taken as the triplet in every method.", "ωB97M-V": 0.84, "PBE0-D3(BJ)": 1.2, "r²SCAN-D4": 1.4, "B2GP-PLYP-D3(BJ)": 0.96, "CCSD(T)": 0.84}, {"member": "e⁻ + WOCl2 → WOCl + Cl⁻", "note": "The singlet of WOCl2 lies too close to its triplet to be sure of its spin.", "ωB97M-V": 1.1, "PBE0-D3(BJ)": 1.12, "r²SCAN-D4": 1.16, "B2GP-PLYP-D3(BJ)": 1.2, "CCSD(T)": 1.06}, {"member": "e⁻ + WOCl3 → WOCl2 + Cl⁻", "note": "The singlet of WOCl2 lies too close to its triplet to be sure of its spin.", "ωB97M-V": 0.16, "PBE0-D3(BJ)": 0.26, "r²SCAN-D4": 0.35, "B2GP-PLYP-D3(BJ)": 0.37, "CCSD(T)": 0.19}, {"member": "e⁻ + WOCl4 → WOCl3 + Cl⁻", "ωB97M-V": -0.83, "PBE0-D3(BJ)": -0.58, "r²SCAN-D4": -0.42, "B2GP-PLYP-D3(BJ)": -0.48, "CCSD(T)": -0.65}], "agreement": {"margin": 0.05, "all methods": {"on_each_member's_sign": {"agree": 4, "disagree": 0}, "on_each_pair's_order": {"agree": 5, "disagree": 1}}, "PBE0-D3(BJ) against ωB97M-V": {"on_each_member's_sign": {"agree": 4, "disagree": 0}, "on_each_pair's_order": {"agree": 5, "disagree": 1}, "mean_difference": 0.182, "mean_absolute_difference_as_percent_of_the_mean_size": 24.9, "mean_absolute_difference_in_changes_between_members_as_percent_of_their_mean_size": 18.1}, "r²SCAN-D4 against ωB97M-V": {"on_each_member's_sign": {"agree": 4, "disagree": 0}, "on_each_pair's_order": {"agree": 5, "disagree": 1}, "mean_difference": 0.305, "mean_absolute_difference_as_percent_of_the_mean_size": 41.6, "mean_absolute_difference_in_changes_between_members_as_percent_of_their_mean_size": 26.6}, "B2GP-PLYP-D3(BJ) against ωB97M-V": {"on_each_member's_sign": {"agree": 4, "disagree": 0}, "on_each_pair's_order": {"agree": 6, "disagree": 0}, "mean_difference": 0.195, "mean_absolute_difference_as_percent_of_the_mean_size": 26.6, "mean_absolute_difference_in_changes_between_members_as_percent_of_their_mean_size": 13.0}, "CCSD(T) against ωB97M-V": {"on_each_member's_sign": {"agree": 4, "disagree": 0}, "on_each_pair's_order": {"agree": 6, "disagree": 0}, "mean_difference": 0.0425, "mean_absolute_difference_as_percent_of_the_mean_size": 8.5, "mean_absolute_difference_in_changes_between_members_as_percent_of_their_mean_size": 10.7}}}, {"quantity": "the threshold at 0 K of dissociative ionisation, in eV", "methods_and_checks": ["A threshold is the least energy that an electron has to bring for the parts at rest, with no barrier or resonance calculated, and a negative one means that the step gives out energy. Single points in PySCF, in a triple-zeta basis with diffuse functions (quadruple zeta for CCSD(T)), on ωB97X-D3(BJ) structures, with a shared spin–orbit shift and, unless the value is vertical, zero-point energy. A member may never have been made. Each ion has the lowest form that any start reached. Other isomers weren't searched for, and may lie lower. The check that follows covers only the members that are marked as within it. On 16 measured thresholds of dissociative ionisation (of halomethanes, three hydrides and three carbonyls), ωB97M-V is off by a mean of 0.25 eV (2.1%), which passes the limit of 3% that was set beforehand, as do its trends."], "members": [{"member": "e⁻ + WOCl → WO⁺ + Cl + 2 e⁻", "ωB97M-V": 12.5, "PBE0-D3(BJ)": 12.45, "r²SCAN-D4": 12.55, "B2GP-PLYP-D3(BJ)": 12.35, "CCSD(T)": 12.32}, {"member": "e⁻ + WOCl2 → WOCl⁺ + Cl + 2 e⁻", "note": "The singlet of WOCl2 lies too close to its triplet to be sure of its spin.", "ωB97M-V": 13.21, "PBE0-D3(BJ)": 13.17, "r²SCAN-D4": 13.2, "B2GP-PLYP-D3(BJ)": 13.11, "CCSD(T)": 13.1}, {"member": "e⁻ + WOCl3 → WOCl2⁺ + Cl + 2 e⁻", "ωB97M-V": 12.53, "PBE0-D3(BJ)": 12.49, "r²SCAN-D4": 12.46, "B2GP-PLYP-D3(BJ)": 12.43, "CCSD(T)": 12.41}, {"member": "e⁻ + WOCl4 → WOCl3⁺ + Cl + 2 e⁻", "ωB97M-V": 10.92, "PBE0-D3(BJ)": 10.93, "r²SCAN-D4": 10.96, "B2GP-PLYP-D3(BJ)": 10.87, "CCSD(T)": 10.87}], "agreement": {"margin": 0.05, "all methods": {"on_each_member's_sign": {"agree": 4, "disagree": 0}, "on_each_pair's_order": {"agree": 5, "disagree": 1}}, "PBE0-D3(BJ) against ωB97M-V": {"on_each_member's_sign": {"agree": 4, "disagree": 0}, "on_each_pair's_order": {"agree": 5, "disagree": 0, "too_close_to_tell": 1}, "mean_difference": -0.03, "mean_absolute_difference_as_percent_of_the_mean_size": 0.3, "mean_absolute_difference_in_changes_between_members_as_percent_of_their_mean_size": 2.6}, "r²SCAN-D4 against ωB97M-V": {"on_each_member's_sign": {"agree": 4, "disagree": 0}, "on_each_pair's_order": {"agree": 5, "disagree": 0, "too_close_to_tell": 1}, "mean_difference": 0.0025, "mean_absolute_difference_as_percent_of_the_mean_size": 0.3, "mean_absolute_difference_in_changes_between_members_as_percent_of_their_mean_size": 5.9}, "B2GP-PLYP-D3(BJ) against ωB97M-V": {"on_each_member's_sign": {"agree": 4, "disagree": 0}, "on_each_pair's_order": {"agree": 5, "disagree": 0, "too_close_to_tell": 1}, "mean_difference": -0.1, "mean_absolute_difference_as_percent_of_the_mean_size": 0.8, "mean_absolute_difference_in_changes_between_members_as_percent_of_their_mean_size": 4.3}, "CCSD(T) against ωB97M-V": {"on_each_member's_sign": {"agree": 4, "disagree": 0}, "on_each_pair's_order": {"agree": 5, "disagree": 0, "too_close_to_tell": 1}, "mean_difference": -0.115, "mean_absolute_difference_as_percent_of_the_mean_size": 0.9, "mean_absolute_difference_in_changes_between_members_as_percent_of_their_mean_size": 5.8}}}, {"quantity": "the threshold at 0 K of dissociative attachment, with the electron on what remains, in eV", "methods_and_checks": ["A threshold is the least energy that an electron has to bring for the parts at rest, with no barrier or resonance calculated, and a negative one means that the step gives out energy. Single points in PySCF, in a triple-zeta basis with diffuse functions (quadruple zeta for CCSD(T)), on ωB97X-D3(BJ) structures, with a shared spin–orbit shift and, unless the value is vertical, zero-point energy. A member may never have been made. Each ion has the lowest form that any start reached. Other isomers weren't searched for, and may lie lower. Thresholds of attachment aren't checked against measurements."], "members": [{"member": "e⁻ + WOCl → WO⁻ + Cl", "ωB97M-V": 3.44, "PBE0-D3(BJ)": 3.66, "r²SCAN-D4": 3.81, "B2GP-PLYP-D3(BJ)": 3.63, "CCSD(T)": 3.43}, {"member": "e⁻ + WOCl2 → WOCl⁻ + Cl", "note": "The methods disagree on the spin of WOCl⁻: the singlet is lower in r²SCAN-D4, by up to 0.07 eV. The relaxed WOCl⁻ is taken as the triplet in every method. The singlet of WOCl2 lies too close to its triplet to be sure of its spin.", "ωB97M-V": 2.71, "PBE0-D3(BJ)": 2.99, "r²SCAN-D4": 3.23, "B2GP-PLYP-D3(BJ)": 2.85, "CCSD(T)": 2.68}, {"member": "e⁻ + WOCl3 → WOCl2⁻ + Cl", "ωB97M-V": 1.72, "PBE0-D3(BJ)": 1.94, "r²SCAN-D4": 2.1, "B2GP-PLYP-D3(BJ)": 1.89, "CCSD(T)": 1.67}, {"member": "e⁻ + WOCl4 → WOCl3⁻ + Cl", "ωB97M-V": 0.23, "PBE0-D3(BJ)": 0.58, "r²SCAN-D4": 0.93, "B2GP-PLYP-D3(BJ)": 0.76, "CCSD(T)": 0.45}], "agreement": {"margin": 0.05, "all methods": {"on_each_member's_sign": {"agree": 4, "disagree": 0}, "on_each_pair's_order": {"agree": 6, "disagree": 0}}, "PBE0-D3(BJ) against ωB97M-V": {"on_each_member's_sign": {"agree": 4, "disagree": 0}, "on_each_pair's_order": {"agree": 6, "disagree": 0}, "mean_difference": 0.268, "mean_absolute_difference_as_percent_of_the_mean_size": 13.2, "mean_absolute_difference_in_changes_between_members_as_percent_of_their_mean_size": 4.2}, "r²SCAN-D4 against ωB97M-V": {"on_each_member's_sign": {"agree": 4, "disagree": 0}, "on_each_pair's_order": {"agree": 6, "disagree": 0}, "mean_difference": 0.493, "mean_absolute_difference_as_percent_of_the_mean_size": 24.3, "mean_absolute_difference_in_changes_between_members_as_percent_of_their_mean_size": 10.6}, "B2GP-PLYP-D3(BJ) against ωB97M-V": {"on_each_member's_sign": {"agree": 4, "disagree": 0}, "on_each_pair's_order": {"agree": 6, "disagree": 0}, "mean_difference": 0.258, "mean_absolute_difference_as_percent_of_the_mean_size": 12.7, "mean_absolute_difference_in_changes_between_members_as_percent_of_their_mean_size": 11.2}, "CCSD(T) against ωB97M-V": {"on_each_member's_sign": {"agree": 4, "disagree": 0}, "on_each_pair's_order": {"agree": 6, "disagree": 0}, "mean_difference": 0.0325, "mean_absolute_difference_as_percent_of_the_mean_size": 3.8, "mean_absolute_difference_in_changes_between_members_as_percent_of_their_mean_size": 7.8}}}]}